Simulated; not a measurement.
{"material": "amorphous SiO₂/largely crystalline HfO₂ with an oxide layer of 50% Ba and 50% La", "family": "dipole layers between amorphous silica and largely crystalline hafnia", "design": {"dopant": "Ba", "codopant": "La", "share": 50}, "added_cations_1e14_per_cm2": {"Ba": 3.63, "La": 3.63}, "method": "Learned potentials made this structure. NEP89 quenched the two films, and PET-MAD relaxed them, and then, with every mass set to 25 u, melted the middle of the stack at 5000 K, held it at 3200 K for 4.5 ps, cooled it to 1400 K in 9 ps and then to 100 K, and relaxed it. r²SCAN at 500 eV (PAW, Γ point, dipole correction) then relaxed it for up to 12 steps, towards 0.12 eV/Å. Atoms tagged 0 stayed where the potentials put them, and those tagged 2 moved as one body. The undoped stacks' and crystalline oxides' values were calculated beforehand in the DFT code, with the same PAW files. A threshold shift is the vacuum step of a blank, which is the same stack with a layer of HfO₂, less this stack's.", "check_against_measurements": "This method missed its check: for six elements, differences between mean shifts were 0.32 V off, where 0.25 was allowed and predicting no change gives 0.44. That supports a large change's direction, and not its size. The other quantities are unchecked. No measured shift was compared for Ba.", "limits": "There is no silicon channel, gate metal or fixed charge, and the layer was put at the interface by hand. The potentials have no explicit long-range electrostatics. PET-MAD's energies favour large dipoles more than r²SCAN's do, so it probably exaggerates differences between layers. The slab's free faces can set its gap. The melt's height is fixed by an assumed volume for each oxide, which the added thickness mostly repeats.", "note": "This is one small glass. Its step scatters from glass to glass by 0.6 to 1.2 V, depending on the layer, so only the mean of many is a prediction. A state's shares are as the DFT code divides it among the atoms, and another division would give other shares.", "zero_of_the_shifts": "The blank only adds HfO₂ to HfO₂, which should shift nothing, yet its vacuum step lies 0.26 ± 0.05 V from that of the stack with no layer, for an unknown cause. So the zero of these shifts is unsure by about that much, and those from the blank were mostly more negative than the measured ones.", "threshold_shift_of_all_cells_V": {"mean": -1.017, "standard_error": 0.071, "cells": 128, "mean_from_the_stack_with_no_layer": -0.752}, "r2SCAN": {"vacuum_step_hafnia_less_silica_eV": -1.101, "slab_gap_eV": 3.06, "highest_filled_state_shares": {"O": 0.93, "Si": 0.06, "Hf": 0.0, "La": 0.0, "Ba": 0.0}, "lowest_empty_state_shares": {"O": 0.4, "Si": 0.0, "Hf": 0.6, "La": 0.0, "Ba": 0.0}, "threshold_shift_V": 0.353, "largest_force_left_eV_per_angstrom": 0.087, "dopants": {"Ba": {"effective_coordination_number": 5.14, "oxygen_bond_angstrom": 2.726, "share_of_its_oxygens_on_Si": 0.6, "share_of_its_oxygens_on_Hf": 0.35}, "La": {"effective_coordination_number": 4.68, "oxygen_bond_angstrom": 2.366, "share_of_its_oxygens_on_Si": 0.19, "share_of_its_oxygens_on_Hf": 0.69}}, "Si_O_Si_bridges": 44, "oxygens_on_one_Si": 8, "O_O_bonds": 0}, "structure_from_the_learned_potentials": {"cell_angstrom": [10.5, 10.5, 29.0], "elements": "O Si Si O Si Si O O O O O O O O Si Si O Si O O Si O Si O O O O O O O O O Si Si Si Si O Si O O O O O O O O O Si Si Si O O Si O Si Si Si O O Si O Si O O O O O O O O Si O O O O Hf O Hf Hf O O Hf O O Hf O O O O O O O O O Hf O O O O Hf Hf O Hf Hf Hf O O Hf O Hf O O Hf Hf Hf O Hf O Hf Hf O Hf O O O O O O O O O O O O Hf O O Hf O O Hf Hf O O O La O La Ba O O O O O O La Ba La O Ba Ba O", "tags": "001111010100100111101010100001111000001110011111100001000101111000001001212112212111211222221112121212211222212222211212111111122121111222211212111111111111111111", "positions_angstrom": [[3.792, 8.636, 7.479], [7.759, 6.128, 5.746], [9.848, 1.026, 9.278], [5.854, 9.727, 12.174], [0.385, 8.612, 8.848], [2.71, 9.267, 10.953], [2.529, 9.743, 5.55], [3.781, 5.036, 9.588], [0.84, 8.974, 7.353], [9.92, 7.282, 8.886], [9.82, 1.981, 7.882], [0.315, 0.647, 5.862], [1.598, 8.486, 9.994], [5.934, 2.507, 5.456], [5.158, 8.145, 8.22], [5.647, 0.367, 13.321], [7.97, 3.614, 11.723], [4.479, 1.186, 9.717], [4.128, 0.984, 13.104], [5.305, 6.587, 7.838], [0.417, 2.322, 11.878], [7.894, 6.068, 7.357], [4.458, 4.2, 10.879], [7.062, 10.428, 5.41], [7.115, 3.23, 9.197], [6.581, 5.103, 5.298], [7.075, 1.338, 7.608], [5.059, 8.904, 5.173], [7.426, 7.683, 5.337], [5.397, 8.474, 9.754], [3.769, 8.134, 11.563], [6.007, 0.955, 10.253], [7.439, 4.266, 10.365], [0.003, 4.905, 5.885], [1.467, 10.311, 6.635], [2.9, 5.617, 5.679], [6.392, 8.9, 7.478], [5.436, 4.038, 5.763], [3.848, 4.567, 12.283], [6.596, 7.386, 11.848], [8.388, 1.145, 9.903], [0.161, 3.307, 5.732], [8.515, 2.015, 5.559], [5.971, 4.808, 10.757], [1.99, 9.8, 12.302], [0.438, 1.593, 10.349], [4.076, 2.649, 10.476], [8.121, 2.566, 12.936], [7.007, 1.621, 9.166], [7.073, 1.446, 5.989], [10.377, 5.223, 7.484], [4.625, 1.343, 8.187], [3.629, 8.592, 5.843], [8.579, 5.252, 9.718], [6.535, 8.962, 5.839], [9.963, 1.967, 6.262], [4.356, 5.309, 8.103], [1.631, 1.776, 12.831], [9.2, 5.596, 5.164], [2.532, 0.506, 13.31], [3.464, 0.022, 10.298], [5.422, 8.344, 11.385], [9.998, 9.9, 9.285], [1.372, 5.433, 5.211], [4.016, 4.548, 5.092], [2.956, 5.472, 7.305], [5.168, 4.098, 7.379], [2.117, 0.875, 7.709], [9.523, 1.781, 12.62], [3.246, 7.139, 5.271], [9.157, 5.873, 8.337], [6.796, 1.575, 13.075], [4.13, 7.486, 23.908], [9.378, 6.569, 18.072], [0.632, 10.3, 23.863], [5.997, 10.374, 19.729], [4.175, 9.487, 20.179], [0.632, 3.68, 22.373], [4.132, 8.932, 22.386], [9.044, 3.826, 18.019], [5.884, 5.095, 21.891], [2.109, 5.114, 19.788], [7.748, 6.34, 19.972], [7.457, 7.697, 16.461], [4.131, 3.68, 22.375], [3.716, 2.492, 16.39], [2.247, 4.023, 18.048], [5.883, 10.345, 21.901], [0.631, 5.046, 23.848], [7.629, 10.3, 23.862], [7.634, 5.047, 23.848], [2.382, 5.094, 21.892], [7.585, 3.881, 20.236], [2.046, 9.339, 17.998], [2.279, 10.322, 19.752], [7.629, 2.242, 23.904], [0.525, 6.415, 19.936], [7.629, 7.487, 23.907], [10.086, 1.441, 16.027], [5.88, 6.342, 23.478], [7.6, 7.783, 18.463], [4.129, 2.24, 23.906], [0.632, 8.934, 22.388], [1.826, 5.433, 16.547], [7.335, 2.69, 18.534], [2.382, 2.566, 22.091], [9.382, 7.819, 22.096], [7.631, 8.933, 22.387], [9.38, 10.346, 21.906], [5.968, 5.335, 19.77], [5.88, 7.819, 22.095], [2.38, 10.346, 21.904], [9.38, 6.341, 23.478], [9.38, 1.099, 23.487], [2.381, 6.342, 23.478], [0.64, 9.027, 20.263], [9.385, 5.152, 19.653], [0.631, 2.242, 23.903], [9.508, 10.372, 19.771], [5.88, 1.095, 23.485], [5.665, 6.94, 18.697], [9.248, 3.147, 16.046], [9.387, 9.158, 18.144], [3.037, 1.373, 18.839], [0.564, 3.919, 20.266], [7.928, 1.054, 19.514], [7.611, 9.087, 20.252], [9.38, 2.567, 22.092], [4.135, 10.298, 23.86], [5.556, 1.708, 19.021], [4.132, 5.046, 23.848], [0.845, 7.237, 16.369], [8.712, 9.062, 14.34], [0.536, 0.917, 19.229], [0.615, 7.785, 18.384], [9.382, 5.094, 21.891], [5.879, 2.567, 22.092], [7.63, 3.681, 22.374], [2.382, 7.82, 22.096], [4.07, 4.277, 20.116], [4.071, 2.946, 18.243], [2.381, 1.097, 23.486], [6.34, 9.528, 17.984], [0.631, 7.486, 23.907], [0.606, 3.856, 11.577], [1.728, 1.037, 16.735], [9.765, 6.952, 12.986], [8.599, 8.571, 12.204], [4.308, 8.086, 16.805], [5.859, 4.131, 18.122], [7.506, 2.134, 16.636], [2.4, 6.547, 18.29], [0.201, 4.568, 15.671], [5.843, 10.301, 14.797], [2.351, 0.039, 14.813], [7.807, 10.231, 16.044], [4.87, 3.705, 14.511], [9.283, 6.91, 15.279], [3.322, 5.652, 15.401], [2.036, 3.006, 8.575], [1.604, 5.934, 12.37], [8.209, 3.429, 14.305]]}, "structure_after_r2SCAN": {"cell_angstrom": [10.5, 10.5, 29.0], "elements": "O Si Si O Si Si O O O O O O O O Si Si O Si O O Si O Si O O O O O O O O O Si Si Si Si O Si O O O O O O O O O Si Si Si O O Si O Si Si Si O O Si O Si O O O O O O O O Si O O O O Hf O Hf Hf O O Hf O O Hf O O O O O O O O O Hf O O O O Hf Hf O Hf Hf Hf O O Hf O Hf O O Hf Hf Hf O Hf O Hf Hf O Hf O O O O O O O O O O O O Hf O O Hf O O Hf Hf O O O La O La Ba O O O O O O La Ba La O Ba Ba O", "tags": "001111010100100111101010100001111000001110011111100001000101111000001001212112212111211222221112121212211222212222211212111111122121111222211212111111111111111111", "positions_angstrom": [[3.792, 8.636, 7.479], [7.759, 6.128, 5.746], [9.762, 1.042, 9.291], [5.746, 9.771, 12.087], [0.348, 8.624, 8.832], [2.644, 9.281, 10.893], [2.529, 9.743, 5.55], [3.709, 5.064, 9.563], [0.84, 8.974, 7.353], [9.882, 7.3, 8.862], [9.82, 1.981, 7.882], [0.315, 0.647, 5.862], [1.566, 8.475, 9.941], [5.934, 2.507, 5.456], [5.158, 8.145, 8.22], [5.446, 0.419, 13.199], [7.869, 3.558, 11.581], [4.406, 1.228, 9.714], [3.949, 1.034, 12.906], [5.305, 6.587, 7.838], [0.252, 2.37, 11.94], [7.894, 6.068, 7.357], [4.372, 4.237, 10.851], [7.062, 10.428, 5.41], [7.09, 3.264, 9.086], [6.581, 5.103, 5.298], [7.075, 1.338, 7.608], [5.059, 8.904, 5.173], [7.426, 7.683, 5.337], [5.378, 8.458, 9.759], [3.679, 8.156, 11.547], [5.925, 1.092, 10.31], [7.362, 4.288, 10.27], [0.003, 4.905, 5.885], [1.467, 10.311, 6.635], [2.9, 5.617, 5.679], [6.392, 8.9, 7.478], [5.436, 4.038, 5.763], [3.78, 4.63, 12.254], [6.465, 7.387, 11.93], [8.283, 1.117, 9.868], [0.161, 3.307, 5.732], [8.515, 2.015, 5.559], [5.894, 4.821, 10.666], [1.862, 9.842, 12.191], [0.293, 1.642, 10.406], [3.942, 2.692, 10.439], [7.917, 2.628, 12.873], [6.902, 1.659, 9.142], [7.073, 1.446, 5.989], [10.377, 5.223, 7.484], [4.625, 1.343, 8.187], [3.629, 8.592, 5.843], [8.556, 5.257, 9.702], [6.535, 8.962, 5.839], [9.963, 1.967, 6.262], [4.356, 5.309, 8.103], [1.41, 1.756, 12.934], [9.2, 5.596, 5.164], [2.41, 0.506, 13.226], [3.417, 0.025, 10.245], [5.326, 8.339, 11.389], [9.976, 9.921, 9.285], [1.372, 5.433, 5.211], [4.016, 4.548, 5.092], [2.956, 5.472, 7.305], [5.168, 4.098, 7.379], [2.117, 0.875, 7.709], [9.345, 1.852, 12.679], [3.246, 7.139, 5.271], [9.157, 5.873, 8.337], [6.64, 1.592, 13.076], [3.505, 7.758, 23.61], [8.775, 6.82, 17.788], [0.008, 10.572, 23.565], [5.388, 10.611, 19.431], [3.561, 9.748, 19.891], [0.007, 3.952, 22.075], [3.508, 9.204, 22.088], [8.459, 4.072, 17.788], [5.26, 5.367, 21.593], [1.5, 5.371, 19.501], [7.123, 6.592, 19.682], [6.865, 7.89, 16.163], [3.507, 3.952, 22.077], [3.227, 2.73, 16.118], [1.698, 4.279, 17.764], [5.259, 10.617, 21.603], [0.006, 5.318, 23.55], [7.005, 10.572, 23.564], [7.009, 5.319, 23.55], [1.758, 5.366, 21.594], [6.95, 4.136, 19.937], [1.41, 9.608, 17.689], [1.657, 10.567, 19.451], [7.005, 2.514, 23.606], [-0.084, 6.673, 19.651], [7.005, 7.759, 23.608], [9.604, 1.62, 15.86], [5.256, 6.614, 23.18], [6.98, 8.011, 18.163], [3.505, 2.512, 23.608], [0.007, 9.206, 22.09], [1.331, 5.709, 16.288], [6.723, 2.939, 18.25], [1.758, 2.838, 21.793], [8.757, 8.091, 21.798], [7.007, 9.205, 22.089], [8.756, 10.618, 21.608], [5.348, 5.59, 19.458], [5.256, 8.091, 21.797], [1.756, 10.618, 21.606], [8.756, 6.613, 23.18], [8.755, 1.371, 23.189], [1.757, 6.614, 23.18], [0.03, 9.265, 19.961], [8.777, 5.422, 19.377], [0.007, 2.514, 23.604], [8.908, 10.623, 19.49], [5.256, 1.367, 23.187], [5.063, 7.173, 18.358], [8.812, 3.351, 15.904], [8.788, 9.419, 17.842], [2.438, 1.565, 18.451], [-0.047, 4.185, 19.966], [7.334, 1.29, 19.173], [6.998, 9.337, 19.962], [8.756, 2.839, 21.794], [3.511, 10.57, 23.562], [4.954, 1.972, 18.797], [3.508, 5.318, 23.55], [0.273, 7.453, 16.09], [8.402, 9.247, 14.161], [-0.06, 1.194, 19.056], [0.025, 8.027, 18.09], [8.758, 5.366, 21.592], [5.255, 2.839, 21.794], [7.006, 3.953, 22.075], [1.758, 8.092, 21.798], [3.465, 4.518, 19.831], [3.471, 3.181, 17.995], [1.757, 1.369, 23.188], [5.773, 9.784, 17.69], [0.007, 7.758, 23.609], [0.493, 3.898, 11.681], [1.312, 1.194, 16.349], [9.602, 7.151, 12.837], [8.466, 8.763, 12.018], [3.899, 8.498, 16.272], [5.247, 4.374, 17.79], [6.986, 2.392, 16.352], [1.809, 6.812, 18.032], [-0.27, 4.77, 15.478], [5.466, 10.324, 14.672], [2.322, -0.066, 14.713], [7.463, 10.45, 15.858], [4.713, 3.974, 14.553], [8.742, 7.039, 15.016], [2.766, 5.899, 15.045], [1.942, 3.04, 8.588], [1.484, 6.011, 12.52], [7.87, 3.645, 14.131]]}, "run_times": ["melt and quench of 2 cells with the learned potential PET-MAD, 64 runs (162 atoms): 1,986 to 5,332 s each on 4 vCPUs (AMD EPYC, Intel Xeon).", "r²SCAN relaxation, 128 runs (162 atoms): 138 to 1,000 s each on 16 vCPUs (AMD EPYC, Intel Xeon).", "HSE06 single point, 4 runs (162 atoms): 457 to 751 s each on 16 vCPUs (AMD EPYC)."]}